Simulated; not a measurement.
{"formula": "La2Zn2Si", "space_group": "C2/m", "property": "optical response and colour of a metal", "method": {"name": "r²SCAN", "program": "dft", "known_error": "In our tests on 21 metals, its reflectance near 633 nm missed the measured one by 4 percentage points in the median, but by 19 to 28 in copper, TiN and AuAl₂, and in an earlier test by 38 in VN."}, "notes": ["The spectrum is that of independent particles, without local fields or spin–orbit coupling. The free electrons' damping isn't calculated, but taken as 0.1 eV. The transitions between bands are smeared by 0.1 eV, and their lifetimes, which would smooth peaks and dips, are left out.", "A reflectance is a flat surface's at normal incidence, and the colour is that of its mirror reflection in daylight. They and ε are means over polarisations. The film is free-standing and has that mean ε, and the sunlight is AM1.5G. The sphere is far smaller than the wavelength, and a value for a range is a mean over photon energy.", "r²SCAN misplaces the f levels of La, so the transitions from or to them are unreliable.", "The lowest plasmon is taken as the first energy at which ε₁ rises through zero with an ε₂ under 2, or under 5 if that zero is sharp. The strongest peak of energy loss can lie far higher. Over 8 eV ε₁ often grazes zero, so the plasmon can be many eV wide, and another zero could have counted. Its energy hasn't been tested against measurement."], "structure": {"cell": {"a": 11.547, "b": 4.186, "c": 11.253, "beta": 115.54}, "sites": [["La", "4i", 0.1099, 0, 0.3969], ["La", "4i", 0.2915, 0, 0.8588], ["Zn", "4i", 0.0377, 0, 0.9144], ["Zn", "4i", 0.3852, 0, 0.3813], ["Si", "4i", 0.4337, 0, 0.1837]], "relaxed_in": "r²SCAN", "starting_structure": "a calculated one from the Alexandria database"}, "values": {"unscreened_plasma_energy_of_free_electrons_eV": 2.28, "least_unscreened_plasma_energy_over_polarisations_eV": 2.02, "polarisation_of_plasmon_and_onset": "in the direction in which the crystal conducts best", "lowest_plasmon_eV": 12.55, "interband_onset_eV": null, "reflectance_percent": {"450 nm": 48, "550 nm": 52, "633 nm": 51, "650 nm": 51}, "permittivity_at_633_nm": {"ε1": 1.9, "ε2": 19}, "interband_ε2": {"0.5 eV": 58, "0.75 eV": 37, "1 eV": 27, "1.25 eV": 20, "1.5 eV": 18, "2 eV": 18, "3 eV": 10, "5 eV": 8.5}, "colour_CIELAB": {"L*": 77, "a*": -2, "b*": 4, "C*": 4}, "sunlight_absorbed_by_an_opaque_piece_percent": 47, "daylight_through_a_10_nm_film_percent": 26, "width_of_hyperbolic_range_eV": 0.0, "absorption_of_a_small_sphere_in_water_um2_per_um3": {"400 to 700 nm": 18, "700 to 1350 nm": 6.6}, "mean_interband_ε2_from_800_to_2500_nm": 30}, "ground_state": {"method": "r²SCAN", "program": "dft", "energy_above_hull_meV_per_atom": 46, "magnetic_order": "none"}, "notes_on_the_results": {"notes": ["The free electrons' plasma energy is 2.28 eV (2.5 along b, 2.3 at 22° from a and 2.0 at 48° from c). The plasmon is given for light polarised in the direction in which the crystal conducts best. That polarisation's ε₁ first rises through zero at 0.88 eV, but with an ε₂ of 31 that is too damped to count as a plasmon. The lowest zero that is sharp, or has little loss, is the plasmon at 12.55 eV.", "For light polarised in the direction in which the crystal conducts best, the ε₂ of the transitions between bands is already over 1 at 0.3 eV, the lowest energy that is looked at, so no onset is given. A clear window, in which it stays under 1 just above the plasmon, is looked for only where the plasmon lies under 5 eV.", "At 633 nm, by axis, ε is −1.3 + 20i at 4° from c, 2.7 + 16i nearly perpendicular to the bc plane and 4.5 + 19i along b. Depending on the polarisation, the reflectance runs from 48 to 55%, a contrast of 8 points by the unrounded values.", "The absorption of a small sphere of it in water has no strong, clear peak between 0.5 and 5 eV, but rises to 57 μm² per μm³ by 5 eV. The sphere's plasmon needs ε₁ near −3.5 and a small ε₂.", "From 2.70 eV to 4.94 eV, ε₁ is negative for one polarisation and positive for another, and that is the widest of several such stretches. But to count as hyperbolic it has to be larger in size than ε₂ in both, and no such range is 0.05 eV wide. Within that stretch it comes nearest at 3.26 eV, where ε is −1.9 + 9.3i along b and 1.8 + 8.8i at 37° from a."]}, "run_times": {"this_property": ["r²SCAN single point with independent-particle optics (10 atoms, 288 k-points, 144-point k-mesh for the optics, 168 bands, k·p interpolation between the k-points): 51 s on 16 vCPUs (AMD EPYC)."]}}